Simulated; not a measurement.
{"formula": "Li4MnBr6F", "space_group": "F-43m", "property": "relaxed structure and formation energy", "method": {"name": "r²SCAN+U+rVV10 (U = 1.7 eV on Mn)", "program": "dft", "known_error": "On oxides and halides with a U in our tests, it missed measured formation enthalpies by 0.03 eV per atom and volumes by 2% on average. Its competing phases and elements may have used any of our builds. Put on one zero, their energies agreed within 0.13 meV per atom in nine of ten, but about one magnetic run in fifty ended in another state."}, "notes": ["A learned potential took the relaxation's first steps, and DFT finished it. No distortion of lower symmetry was looked for, except any that an order of spins or orbitals brings, so the crystal may be unstable against one.", "The hull is built from a list of measured and predicted phases of these elements, in the same method. Most of those were relaxed by a learned potential and then loosely by DFT, which in a few left the potential's cell as it was.", "The energies of the metals with a U, and of O₂, F₂ and Cl₂, each have a shift that is fitted to measured formation enthalpies.", "In our tests on fluorides of Cr and Co, the method favoured the metal's higher valence by about 0.2 eV per metal atom, which bears on the energy above the hull.", "The states at the Fermi level are averaged over about 0.1 eV.", "The formation energy is relative to bcc Li, Mn's fitted energy, solid Br₂ and F₂'s fitted energy.", "Our list of phases has no other structure of this formula, so none was compared.", "r²SCAN+U+rVV10 can choose the wrong magnetic order, or give one to a crystal that really has none."], "caution": "Some of these results are doubtful; see the notes after them.", "values": {"formation_energy_eV_per_atom": -1.61, "energy_above_hull_meV_per_atom": 104, "band_gap_eV": 0.0, "states_at_fermi_level_per_eV_per_atom": 0.33, "unenhanced_sommerfeld_coefficient_mJ_per_K2_per_mol_of_atoms": 0.77, "density_g_per_cm3": 3.2, "volume_Å3_per_atom": 25.13, "magnetic_order": "ferromagnetic", "kind_of_order_is_decided_in_this_method": true, "net_moment_μB_per_formula_unit": 4.0, "dimensions_of_bonding": 3, "is_polar": false, "nearest_neighbours_Å": {"Li–F": 1.88, "Li–Br": 2.52, "Mn–Br": 2.58}, "neighbours": {"Li": "1 F at 1.88 Å and 3 Br at 2.52 Å [LiFBr₃ tetrahedron, angles 101 to 117°]", "Mn": "6 Br at 2.58 Å [MnBr₆ octahedron]", "Br": "2 Li at 2.52 Å and 1 Mn at 2.58 Å", "F": "4 Li at 1.88 Å"}, "shortest_distances_of_other_pairs_Å": {"Li–Li": 3.06}, "lowest_mixture_of_other_formulas": [{"formula": "Li2MnBr4", "space_group": "Cmmm", "share_of_atoms": 0.583, "formation_energy_eV_per_atom": -1.532, "structure_is_from": "the Materials Project"}, {"formula": "LiBr", "space_group": "Fm-3m", "share_of_atoms": 0.167, "formation_energy_eV_per_atom": -1.736, "structure_is_from": "the Materials Project"}, {"formula": "LiF", "space_group": "Fm-3m", "share_of_atoms": 0.167, "formation_energy_eV_per_atom": -3.187, "structure_is_from": "the Materials Project"}, {"formula": "Br2", "share_of_atoms": 0.083}], "energy_above_that_mixture_meV_per_atom": 104}, "structure": {"cell": {"a": 10.645}, "sites": [["Li", "16e", 0.3517, 0.3517, 0.3517], ["Mn", "4a", 0, 0, 0], ["Br", "24f", 0.242, 0, 0], ["F", "4c", 0.25, 0.25, 0.25]], "relaxed_in": "r²SCAN+U+rVV10 (U = 1.7 eV on Mn)", "before_relaxation": {"source": "a calculated one, made by putting other elements into a structure from the Materials Project or the Crystallography Open Database and relaxing it with the learned potential PET-OMat", "space_group": "F-43m", "cell": {"a": 10.756}, "sites": [["Li", "16e", 0.3523, 0.3523, 0.3523], ["Mn", "4a", 0, 0, 0], ["Br", "24f", 0.2381, 0, 0], ["F", "4c", 0.25, 0.25, 0.25]]}}, "notes_on_the_results": {"notes": ["Through its 3 Br and 1 F, Li shares corners with 6 Li (Li–F/Br–Li 109 to 125°) and 3 Mn. Through its 6 Br, Mn shares corners with 12 Li.", "The Mn ions lie on a symmetry axis and, by a rough count from the net moment, may have their d level partly filled. Uniform strains that split it led to no clearly lower state, but no run started from a Jahn–Teller distortion that alternates from ion to ion. So r²SCAN+U+rVV10 could have missed a gap that needs such a distortion, or an order of the orbitals or charges.", "Occupations of the d shells' natural orbitals, out of 1 for each spin, with U = 1.7 eV on Mn: Mn, majority 1.00 × 3, 0.89 × 2 and minority 0.16 × 2, 0.04 × 3.", "The electrons with a U may settle in several states, and this is the lowest that a search found in this cell.", "Its Fermi level lies about 0.2 eV below a gap of about 3.1 eV, with 1 hole between them for every 12 atoms.", "The crystal comes out as a metal with its U, which suits insulators: a U favours moments, and an order of charges or orbitals that would open a gap can be missed."]}, "run_times": {"relaxation_and_ground_state": ["r²SCAN+U+rVV10 single point, 17 runs (12 atoms, spin-polarised): from 4 s (16 k-points, light settings) to 17 s (4×4×4 k-mesh, light settings) on 4 vCPUs, summing to 3.0 min.", "r²SCAN+U+rVV10 single point, 13 runs (spin-polarised): from 7 s (24 atoms, 25 k-points) to 49 s (48 atoms, 128 k-points) on 16 vCPUs, summing to 4.1 min.", "r²SCAN+U+rVV10 search for the lowest filling of the orbitals, 3 runs (spin-polarised, light settings): from 7 s (12 atoms, 2×2×2 k-mesh) to 86 s (24 atoms, 4 k-points) on 4 vCPUs, summing to 2.2 min.", "r²SCAN+U+rVV10 relaxation, 4 runs (spin-polarised): from 19 s (12 atoms, 5×5×5 k-mesh, 5 steps) to 53 s (48 atoms, 49 k-points, 6 steps) on 16 vCPUs, summing to 2.2 min.", "r²SCAN+U+rVV10 single point with band energies, 2 runs (12 atoms, 8×8×8 k-mesh, spin-polarised): 11 s (bands at 8 k-points) and 14 s (bands at 47 k-points) on 16 vCPUs (AMD EPYC).", "Together these used 2.1 vCPU-hours."]}}